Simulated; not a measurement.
{"series": "Hf in place of Si at the dislocations of Si", "what_changes": "the dislocation", "about": "These values are gathered from the members' own records, and the series may have further members that aren't given here. A pair of members is compared in the methods that have both. The methods disagree on it if two put it in opposite orders, each by more than any stated margin, and it's otherwise too close to tell if one is within that margin. Signs are counted likewise. A percentage is null where the mean size is within the margin. Agreement between methods doesn't show that they're right.", "quantities": [{"quantity": "the binding energy at the best place found, with the Fermi level at mid-gap unless a note says otherwise, in eV (positive for attraction)", "methods_and_checks": ["Plane-wave PAW DFT, on periodic arrays of dislocations 1 to 4 nm apart. r²SCAN relaxed the structures, and the other methods are single points. This kind of calculation missed its small check against measurements. In Si, r²SCAN binds neutral O 44% and neutral B 90% more strongly than measured, and neutral Au 53% more weakly, though measurements average over sites. A weaker check of sites, mostly against images of nitride alloys, passed with 9 of 10: in eight cases in GaN, AlN and diamond (four from one experiment) r²SCAN puts the solute on the observed side of the core, as its size alone would, and in GaN it picks the dislocation that gathers more Al, but not the one that gathers more Mg. Binding energies in other hosts, and the charge levels, are unchecked."], "members": [{"member": "30° Shockley partial", "r²SCAN": 1.12, "HSE06": 1.09, "dielectric-dependent r²SCAN hybrid": 1.09}, {"member": "90° Shockley partial (double period)", "r²SCAN": 1.18, "HSE06": 1.19, "dielectric-dependent r²SCAN hybrid": 1.17}, {"member": "90° Shockley partial (single period)", "r²SCAN": 1.77, "HSE06": 1.79, "dielectric-dependent r²SCAN hybrid": 1.73}, {"member": "Frank partial of interstitial type", "r²SCAN": 2.15, "HSE06": 2.15, "dielectric-dependent r²SCAN hybrid": 2.15}, {"member": "Frank partial of vacancy type", "r²SCAN": 2.28, "HSE06": 2.28, "dielectric-dependent r²SCAN hybrid": 2.27}, {"member": "perfect 60° dislocation (glide set)", "note": "In r²SCAN the clean cell would itself take up charge at that Fermi level, so the neutral line isn't the true reference there.", "r²SCAN": 1.51, "HSE06": 1.48, "dielectric-dependent r²SCAN hybrid": 1.49}, {"member": "perfect screw dislocation (glide set)", "r²SCAN": 1.69, "HSE06": 1.72, "dielectric-dependent r²SCAN hybrid": 1.66}], "agreement": {"margin": 0.03, "all methods": {"on_each_member's_sign": {"agree": 7, "disagree": 0}, "on_each_pair's_order": {"agree": 21, "disagree": 0}}, "HSE06 against r²SCAN": {"on_each_member's_sign": {"agree": 7, "disagree": 0}, "on_each_pair's_order": {"agree": 21, "disagree": 0}, "mean_difference": 0.0, "mean_absolute_difference_as_percent_of_the_mean_size": 1.0, "mean_absolute_difference_in_changes_between_members_as_percent_of_their_mean_size": 5.1}, "dielectric-dependent r²SCAN hybrid against r²SCAN": {"on_each_member's_sign": {"agree": 7, "disagree": 0}, "on_each_pair's_order": {"agree": 21, "disagree": 0}, "mean_difference": -0.02, "mean_absolute_difference_as_percent_of_the_mean_size": 1.2, "mean_absolute_difference_in_changes_between_members_as_percent_of_their_mean_size": 3.2}}}]}